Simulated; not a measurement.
{"formula": "LiPuSbS4", "space_group": "Imma", "property": "relaxed structure and formation energy", "method": {"name": "r²SCAN+rVV10", "program": "dft", "known_error": "On compounds of Pa to Cm in our tests, with or without rVV10, it missed over 50 measured formation enthalpies by 0.07 to 0.08 eV per atom and 147 volumes by 2.2% on average."}, "notes": ["A learned potential took the relaxation's first steps, and DFT finished it. No distortion of lower symmetry was looked for, except any that an order of spins or orbitals brings, so the crystal may be unstable against one.", "The values with spin–orbit coupling rest on a further run, with no atom moved and the spins started along c. All the others leave it out. With Pa to Cm we haven't tested the coupling's effect on the formation energy against measurement, and it can differ much between functionals and between programs.", "The hull is built from a list of measured and predicted phases of these elements, in the same method. Most of those were relaxed by a learned potential and then loosely by DFT, which in a few left the potential's cell as it was.", "In our tests the cohesive energies of Th to Cm missed by up to 1 eV per atom.", "The density takes Pu's mass number as 244.", "A label such as S1 counts that element's sites, in the structure's order.", "Our list of phases has no other structure of this formula, so none was compared.", "A partly filled 5f shell has several states in r²SCAN, and a calculation can end in one that is up to 0.1 eV per atom above the lowest, with another gap and another ranking of the magnetic orders.", "The moments on plutonium are the spins alone, without the orbital moment, which opposes the spin and is usually as large or larger. The real moments on plutonium, and their order, may be quite different, or they may vanish. With five 5f electrons plutonium's real moment is about 1 μB at most, and with six it is zero, so a larger spin here doesn't mean a larger real moment.", "Plutonium has no stable isotope, so this crystal is radioactive.", "Its two gaps alone don't show whether spin–orbit coupling has inverted the bands.", "r²SCAN+rVV10 can choose the wrong magnetic order, or give one to a crystal that really has none."], "structure": {"cell": {"a": 7.726, "b": 8, "c": 11.15}, "sites": [["Li", "4e", 0, 0.25, 0.6263], ["Pu", "4a", 0, 0, 0], ["Sb", "4c", 0.25, 0.25, 0.25], ["S", "8h", 0, 0.0077, 0.2395], ["S", "8i", 0.2355, 0.25, 0.0049]], "relaxed_in": "r²SCAN+rVV10", "before_relaxation": {"source": "a calculated one from the Alexandria database", "space_group": "Imma", "cell": {"a": 7.819, "b": 8.021, "c": 11.253}, "sites": [["Li", "4e", 0, 0.25, 0.6247], ["Pu", "4a", 0, 0, 0], ["Sb", "4c", 0.25, 0.25, 0.25], ["S", "8h", 0, 0.0096, 0.2379], ["S", "8i", 0.2322, 0.25, 0.0068]]}}, "values": {"formation_energy_eV_per_atom": -1.174, "energy_above_hull_meV_per_atom": 66, "cohesive_energy_eV_per_atom": 4.09, "band_gap_eV": 0.21, "gap_is_direct": false, "least_direct_gap_eV": 0.29, "density_g_per_cm3": 4.83, "volume_Å3_per_atom": 24.61, "magnetic_order": "antiferromagnetic", "kind_of_order_is_decided_in_this_method": true, "net_moment_μB_per_formula_unit": 0.0, "formation_energy_with_spin_orbit_eV_per_atom": -1.182, "band_gap_with_spin_orbit_eV": 0.28, "dimensions_of_bonding": 3, "is_polar": false, "nearest_neighbours_Å": {"Li–S": 2.51, "Pu–S": 2.67, "Sb–S": 2.73}, "neighbours": {"Li": "4 S (2 at 2.51 and 2 at 2.55 Å) [LiS₄ tetrahedron]", "Pu": "6 S (2 at 2.67 and 4 at 2.70 Å) [PuS₆ octahedron, angles 85 to 95°]", "Sb": "6 S (2 at 2.73 and 4 at 2.74 Å) [SbS₆ octahedron, angles 86 to 94°]", "S1": "1 Li at 2.55 Å, 1 Pu at 2.67 Å and 2 Sb at 2.74 Å", "S2": "1 Li at 2.51 Å, 2 Pu at 2.70 Å and 1 Sb at 2.73 Å"}, "shortest_distances_of_other_pairs_Å": {"Sb–Sb": 3.86, "Pu–Sb": 3.94, "Pu–Pu": 4.0}, "lowest_mixture_of_other_formulas": [{"formula": "LiSbS2", "space_group": "Pnma", "share_of_atoms": 0.571, "formation_energy_eV_per_atom": -0.792, "structure_is_from": "our own calculations"}, {"formula": "Pu3S5", "space_group": "Pnma", "share_of_atoms": 0.229, "formation_energy_eV_per_atom": -2.043, "structure_is_by_analogy": true}, {"formula": "Pu2S5", "space_group": "P4_2/nmc", "share_of_atoms": 0.2, "formation_energy_eV_per_atom": -1.601, "structure_is_by_analogy": true}], "energy_above_that_mixture_meV_per_atom": 66}, "notes_on_the_results": {"notes": ["Through its 4 S, Li shares corners with 6 Pu and 6 Sb. Through its 6 S, Pu shares edges with 2 Pu and 4 Sb, and corners with 6 Li. Through its 6 S, Sb shares edges with 4 Pu and 2 Sb, and corners with 6 Li.", "The formation energy is relative to bcc Li, distorted δ-Pu (not its usual form, antiferromagnetic in r²SCAN+rVV10, unlike the real metal), rhombohedral Sb and orthorhombic S₈.", "Its gap is called direct or indirect in the zone of the magnetic cell, which is twice as large as the crystal's primitive cell and folds its bands. r²SCAN puts the filled 5f levels of plutonium too high and the empty ones too low, so the real gap may be much wider than r²SCAN's."]}, "run_times": {"relaxation_and_ground_state": ["The learned potential PET-OMat, first guess at the structure, which DFT may not use (14 atoms): 20 s on 4 vCPUs (AMD EPYC).", "r²SCAN+rVV10 single point (14 atoms, 3×3×3 k-mesh, spin-polarised): 5.7 min on 4 vCPUs (Intel Xeon).", "r²SCAN+rVV10 single point, 14 runs (spin-polarised): from 29 s (14 atoms, 5×5×5 k-mesh, light settings) to 10 min (56 atoms, 60 k-points, light settings) on 16 vCPUs (Intel Xeon), summing to 36 min.", "r²SCAN+rVV10 relaxation, 2 runs (14 atoms, spin-polarised): 1.8 min (5×5×5 k-mesh, 2 steps) and 4.0 min (72 k-points, 8 steps) on 16 vCPUs (Intel Xeon).", "r²SCAN+rVV10 single point with band energies, 3 runs (28 atoms, spin-polarised): from 1.9 min (24 k-points, bands at 10 k-points) to 7.2 min (192 k-points, bands at 80 k-points) on 16 vCPUs (Intel Xeon), summing to 15 min.", "r²SCAN+rVV10+SOC single point with band energies, 2 runs (28 atoms, 24 k-points): 19 min (bands at 10 k-points) and 1.9 h (with a search for the band edges over many further k-points) on 16 vCPUs (Intel Xeon).", "Together these used 51 vCPU-hours."]}}